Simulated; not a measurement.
{"step": "CH2CH* → CH2* + CH*", "face": "ZrSi₂(021)", "about": "Part of a network of reactions for the thermal atomic layer deposition of ZrSi2 on itself. The slab was cut from the crystal at rev-vdW-DF2's lattice (a = 3.698, b = 14.789, c = 3.674 Å), and is 8.9 Å thick, with its lowest 56% of atoms held and Si outermost. In rev-vdW-DF2 it had the lowest surface energy, by only 2.8%, of 36 endings of 9 low-index faces that aren't polar, each in its smallest cell, at chemical potentials midway between those of the film's equilibria with its two neighbouring solids. In rev-vdW-DF2's tests of this slab with Cl, CO and an adatom, a finer k-mesh than the energies' moved an energy of adsorption by up to 0.02 eV (1.3%), a wider cell (where the site was the same) by 0.03 eV (2.3%), and more held layers by 0.10 eV (7.1%), where the percentages are of those energies' mean size. By rev-vdW-DF2's static energies this ending would take up more Si even at the film's Si-poor limit, so a lone fragment here binds to a face that would probably be partly covered.", "method": "Plane-wave PAW DFT in our DFT code. rev-vdW-DF2 made the structures and vibrations, from starts that learned potentials proposed, and r²SCAN+rVV10, optB88-vdW and RPBE are single points on those structures. optB88-vdW is close kin to rev-vdW-DF2, so their agreement shows little, and RPBE has no dispersion, so it binds large fragments too weakly. A star marks what is adsorbed. Each fragment is alone in its cell on a clean face, where a film that grows is crowded and rough. Energies are electronic, with no zero-point energy unless they say so. The slab is Zr18Si36, with its lowest 30 atoms held, in a cell of 0.92 nm² by 25 Å, with a dipole correction. Its k-mesh is 2×2 shifted for structures and 3×3 for energies, which are extrapolated from a Gaussian smearing of 0.2 eV. Each energy had a search for lower electronic states. rev-vdW-DF2's also tested for a magnet, and the other methods have spin only where it found one. Wavenumbers are with the slab held still, so by the reduced mass the stretch of a bond to one of its atoms is too low, by up to about half where that atom is much the lighter. Reactants and products are each at their lowest found, and apart, from runs that aren't among those timed here. Atoms count as bonded within 1.22 times the sum of their covalent radii plus 0.1 Å, and hollows of different stacking aren't told apart.", "search": "The learned potential PET-MAD began 18 scans and 40 guesses with the bonds half made, and refined the lowest, which it also tried at 24 other places. Another learned potential climbed from 32 copies of the lowest tops. DFT tried 1 of the lowest paths, and a lower one may exist. Moves between sites and conformers are taken to be faster than the step. One calculator jumped between all these structures, which is the likely cause of any warning on its trajectory's energy.", "known_errors": ["Against 15 barriers of small molecules on Ru, Rh, Ir and NiAl, derived from measurements (three are those of functionals that match molecular beams, one of them RPBE), the mean absolute error was 0.41 eV (46% of the mean size) in rev-vdW-DF2, 0.50 (55%) in r²SCAN+rVV10, 0.35 (39%) in optB88-vdW and 0.16 (18%) in RPBE. On average rev-vdW-DF2 put the 7 from the gas 0.56 eV (77%) too low, the 5 splittings on the surface 0.29 eV (31%) too low and the 3 recombinations 0.28 eV (22%) too high. In rev-vdW-DF2, 29 differences between them of over 0.2 eV (0.87 on average) were 58% off, and 86% had the right sign. So rev-vdW-DF2 missed our pass mark (0.2 eV and 25%, with differences under 50% off and 85% right in sign). RPBE met it. Trends between faces are barely tested. No measured case had a halogen, a precursor or a large ligand, or was on Mo or a silicide.", "A random 162 steps were searched again on PET-MAD alone, about three times as hard and from another seed. In rev-vdW-DF2 its top was over 0.1 eV lower (about 14% of a typical barrier) in 24, and that much higher in 11. Only 10 of the lower ones were converged saddles that lead to the products, and those were at most 0.5 eV lower.", "As a test of the program alone, VASP made r²SCAN+rVV10 single points on the same structures for 1099 steps of smaller fragments without spin. Its barriers differed from our DFT code's by a mean 0.004 eV (0.6% of their mean size), and by at most 0.03."], "outcome": "The top is a saddle that was converged on DFT's forces, with a negative curvature along its mode. DFT relaxations from its two sides gave the structures before and after it. Those could stop at 0.05 eV/Å, so either may be a shelf and no true minimum.", "top_above_the_reactants_eV": {"rev-vdW-DF2": 0.94, "r²SCAN+rVV10": 1.0, "optB88-vdW": 0.96, "RPBE": 1.06, "range": "0.12 eV, 12% of their mean size (0.06 eV without RPBE)"}, "reaction_energy_eV": {"rev-vdW-DF2": -0.15, "r²SCAN+rVV10": -0.27, "optB88-vdW": -0.13, "RPBE": -0.1, "range": "0.17 eV, 105% of their mean size (0.14 eV without RPBE)", "signs": "agree"}, "rates": {"about": "By transition-state theory, at kT/h over the highest in free energy of the top and the two sides, with no tunnelling, diffusion or count of equivalent paths. Where two fragments meet, a constant is per site, and is to be multiplied by both coverages. The adsorbate's atoms vibrate harmonically on a rigid slab, with imaginary modes and those under 50 cm⁻¹ raised to that, which understates the entropy of what is loosely bound.", "°C": [200, 300, 400], "forward": {"rev-vdW-DF2_zero_point_change_to_the_top_eV": -0.11, "rev-vdW-DF2_prefactor_over_the_top_at_300_°C_per_s": "4.1e+12", "log10_rate_constant_per_s": {"rev-vdW-DF2": [3.8, 5.4, 6.5], "r²SCAN+rVV10": [3.0, 4.8, 6.0], "optB88-vdW": [3.5, 5.2, 6.3], "RPBE": [2.4, 4.3, 5.6], "range": [1.4, 1.1, 0.9], "range_without_RPBE": [0.8, 0.6, 0.5]}}, "backward": {"rev-vdW-DF2_zero_point_change_to_the_top_eV": 0.0, "rev-vdW-DF2_prefactor_over_the_top_at_300_°C_per_s": "5.0e+12", "log10_rate_constant_per_s": {"rev-vdW-DF2": [1.1, 3.1, 4.6], "r²SCAN+rVV10": [-0.9, 1.5, 3.1], "optB88-vdW": [1.0, 3.1, 4.5], "RPBE": [0.3, 2.5, 4.0], "range": [2.0, 1.6, 1.5], "range_without_RPBE": [2.0, 1.6, 1.5]}}}, "in_rev-vdW-DF2": {"apart": {"CH2CH*": "C to 1 Si and 1 Zr; C to 1 Zr", "CH2*": "C to 1 Si and 1 Zr", "CH*": "C to 2 Si and 2 Zr"}, "along_the_path": {"before": {"eV_against_the_top_on_the_structures_mesh": -0.55, "parting_C1–C3_Å": 1.41, "bonded": "C to 1 Si and 2 Zr; H to 1 Zr; C to 1 Zr"}, "top": {"eV_against_the_top_on_the_structures_mesh": 0.0, "parting_C1–C3_Å": 2.12, "bonded": "C to 1 Si and 2 Zr; C to 1 Si and 1 Zr"}, "after": {"eV_against_the_top_on_the_structures_mesh": -0.27, "parting_C1–C3_Å": 2.84, "bonded": "C to 1 Si and 2 Zr; C to 1 Si and 1 Zr"}}, "at_the_top": {"bonds_to_the_slab_Å": {"C1–Si(s)": [1.88], "C1–Zr(s)": [2.35, 2.39], "C3–Si(s)": [1.9], "C3–Zr(s)": [2.42]}, "own_bonds_Å": {"C1–H2": 1.09, "C3–H4": 1.09, "C3–H5": 1.1}, "bader_charge_e": -1.97, "bader_charges_e": {"C1": -1.27, "H2": 0.06, "C3": -0.87, "H4": 0.06, "H5": 0.05}, "work_function_eV": {"clean": 4.95, "with_it": 4.54}, "d_band_centre_of_the_bonded_atoms_when_clean_eV": 1.31, "largest_move_of_a_slab_atom_Å": 0.2, "wavenumbers_cm-1": "302i 204 301 357 453 493 563 613 810 935 983 1301 2971 3036 3065", "structure_Å": "C1 0.00 0.00 0.53; H2 0.35 0.21 1.55; C3 0.53 -2.02 0.86; H4 1.31 -1.61 1.50; H5 -0.27 -2.49 1.48; Zr(s) 1.13 1.41 -1.02; Zr(s) -0.84 -1.50 -1.07; Si(s) -1.55 0.98 0.11; Si(s) 1.39 -3.06 -0.48"}}, "run_times": ["a search for a fragment's poses with the learned potential PET-MAD (59 atoms): 112 s on 16 vCPUs (AMD EPYC).", "a search for a step's saddles with the learned potential PET-MAD (59 atoms): 273 s on 16 vCPUs (AMD EPYC).", "rev-vdW-DF2 search for a saddle and its ends in our DFT code, with the learned potential PET-MAD choosing the steps (59 atoms): 568 s on 16 vCPUs (Intel Xeon).", "rev-vdW-DF2 relaxation of a slab in our DFT code (54 atoms): 18 s on 16 vCPUs (AMD EPYC).", "rev-vdW-DF2 single point on a slab in our DFT code, with a search for lower electronic states, 3 runs (54 to 59 atoms): 11 to 229 s each on 16 vCPUs (AMD EPYC, Intel Xeon).", "r²SCAN+rVV10 single point on a slab in our DFT code, with a search for lower electronic states, 2 runs (54 to 59 atoms): 66 to 105 s each on 16 vCPUs (AMD EPYC, Intel Xeon).", "optB88-vdW single point on a slab in our DFT code, with a search for lower electronic states, 2 runs (54 to 59 atoms): 50 to 92 s each on 16 vCPUs (Intel Xeon).", "RPBE single point on a slab in our DFT code, with a search for lower electronic states, 2 runs (54 to 59 atoms): 16 to 64 s each on 16 vCPUs (AMD EPYC, Intel Xeon).", "searches for saddles and their ends with a learned potential, and not DFT (59 atoms): 14 s on one shared H100.", "rev-vdW-DF2 force constants of an adsorbate by finite differences in our DFT code (59 atoms): 440 s on 16 vCPUs (Intel Xeon)."]}